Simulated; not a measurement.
{"formula": "HfZrRhCu", "space_group": "F-43m", "property": "Bader charges", "method": {"name": "r²SCAN, with Bader's analysis of the density", "program": "our DFT code", "known_error": "In our tests on over 100 crystals, our DFT code's and VASP's mean charges of an element differed by 0.01 e in the median, and by about 0.3 e at most, in perchlorates, where our DFT code's match a calculation with all the electrons."}, "notes": ["A Bader charge is not an oxidation state: in a salt it's usually smaller, and in an alloy it also counts how the atoms share the space.", "Our own script averages the atoms' charges, and gives any maximum of the density on a bond between two like atoms of a non-metal or metalloid to those atoms.", "Electrons between the atoms, as in an electride, count as an atom's unless the density has a maximum there.", "The values leave out spin–orbit coupling."], "structure": {"cell": {"a": 6.516}, "sites": [["Hf", "4a", 0, 0, 0], ["Zr", "4b", 0.5, 0.5, 0.5], ["Rh", "4c", 0.25, 0.25, 0.25], ["Cu", "4d", 0.75, 0.75, 0.75]], "relaxed_in": "r²SCAN", "starting_structure": "a calculated one from the Alexandria database"}, "values": {"mean_charges_e": {"Hf": 1.48, "Zr": 1.49, "Rh": -2.0, "Cu": -0.97}, "mean_basin_volumes_Å3": {"Hf": 14.5, "Zr": 14.1, "Rh": 23.6, "Cu": 17.0}}, "ground_state": {"method": "r²SCAN", "program": "our DFT code", "energy_above_hull_meV_per_atom": 88, "magnetic_order": "none"}, "run_times": {"this_property": ["Our DFT code, r²SCAN single point with Bader charges (4 atoms, 15×15×15 k-mesh): 12 s on 4 vCPUs (AMD EPYC)."]}}